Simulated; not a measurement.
{"formula": "Ag3Zn2Ga4", "space_group": "P3m1", "property": "plasma frequency and Fermi velocity", "method": {"name": "r²SCAN", "program": "The DFT code and BoltzTraP2 26.3.1", "known_error": "In our tests on 28 metals, its plasma frequencies missed the measured ones by 13% in the median and were mostly too high, most of all in the magnets Fe and FeSn, at 1.7 and 2.6 times the measured."}, "notes": ["BoltzTraP2 interpolated the bands from 3286 irreducible k-points. The sums over the Fermi surface are at 300 K, without spin–orbit coupling. The plasma frequency is Drude's, unscreened. All electrons are taken to have one mean free path λ, which isn't calculated. Correlations that make electrons heavier are left out."], "structure": {"cell": {"a": 2.981, "c": 19.798}, "sites": [["Ag", "1a", 0, 0, 0], ["Ag", "1a", 0, 0, 0.3412], ["Ag", "1b", "1/3", "2/3", 0.666], ["Zn", "1b", "1/3", "2/3", 0.2352], ["Zn", "1b", "1/3", "2/3", 0.4477], ["Ga", "1a", 0, 0, 0.5536], ["Ga", "1a", 0, 0, 0.78], ["Ga", "1b", "1/3", "2/3", 0.1108], ["Ga", "1b", "1/3", "2/3", 0.8878]], "relaxed_in": "r²SCAN", "starting_structure": "a calculated one from the Alexandria database"}, "values": {"plasma_frequency_eV": 7.15, "rms_fermi_velocity_1e5_m_per_s": 11.2, "resistivity_times_mean_free_path_1e-16_ohm_m2": 11.6, "lowest_plasma_frequency_eV": 6.42, "highest_plasma_frequency_eV": 7.5, "resistivity_times_mean_free_path_along_best_axis_1e-16_ohm_m2": 10.5, "resistivity_times_mean_free_path_along_worst_axis_1e-16_ohm_m2": 14.6}, "ground_state": {"method": "r²SCAN", "program": "dft", "energy_above_hull_meV_per_atom": 104, "magnetic_order": "none"}, "notes_on_the_results": {"notes": ["The plasma frequency is 7.50 eV in the ab plane and 6.42 along c, with a root mean square of 7.15. On their own k-mesh, these sums have 0.27 states per eV and atom at the Fermi level.", "The resistivity times λ is 10.5 × 10⁻¹⁶ Ω m² in the ab plane and 14.6 along c, with a harmonic mean of 11.6."]}, "run_times": {"this_property": ["r²SCAN single point with band energies (9 atoms, 338 k-points, bands at 61 k-points): 33 s on 4 vCPUs (Intel Xeon).", "r²SCAN single point with band energies, 11 runs (9 atoms, 338 k-points): from 13 s (bands at 182 k-points) to 57 s (bands at 1,096 k-points) on 16 vCPUs, summing to 5.2 min.", "BoltzTraP2, band interpolation and Boltzmann transport, 4 runs (9 atoms): from 8 s (5 bands, 61 irreducible k-points) to 13 s (6 bands, 1,166 irreducible k-points) on 4 vCPUs (AMD EPYC), summing to 41 s.", "BoltzTraP2, band interpolation and Boltzmann transport (9 atoms, 6 bands, 3,286 irreducible k-points): 49 s on 32 vCPUs (AMD EPYC).", "Together these used 1.9 vCPU-hours."]}}